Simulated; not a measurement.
{"formula": "AgAlO2", "space_group": "R-3m", "property": "point defect", "of": {"defect": "F on O's site"}, "method": {"name": "HSE06 supercell at one k-point, with the atoms held where r²SCAN left them after a search in PBEsol, and corrected for its size", "program": "VASP 6.6.1, with our DFT code for the band gap and the permittivities, and pydefect 0.10.1 for the correction", "known_error": "Twenty donors' levels were 0.13 eV from measured ones on average, but the eight deeper than 0.1 eV were 0.3 off and the worst 1.2."}, "notes": ["Charges from +1 to −1 were calculated, in a supercell of 72 atoms whose images lie 9.5 Å apart. There, at one mean-value k-point, away from Γ, VASP relaxed eight defect structures with PBEsol, and then, with r²SCAN, the best at each charge that the defect held. A relaxation stops, often at its first step in the second functional, once it is predicted to gain under 4 meV more in the first or 8 meV in the second, and that gain is counted. One that runs out of steps may have up to 50 meV left. The size correction (after Kumagai and Oba) uses a static permittivity of 8.1 to 11.0 by axis.", "Only the nearest neighbours are listed, so longer bonds may be left out.", "The remaining notes are on the crystal's structure and ground state.", "r²SCAN puts Cu's and Ag's filled d levels too high, so such a compound's gap is typically 0.8 to 1.5 eV too narrow, and can close."], "caution": "Some of these results are doubtful; see the notes after them.", "values": {"host_band_gap_eV": 2.8, "stable_charges": [1, 0], "transition_levels": [{"charges": "+1/0", "above_valence_band_eV": null, "below_conduction_band_eV": null}]}, "structure": {"cell": {"a": 2.88, "c": 18.39}, "sites": [["Ag", "3a", 0, 0, 0], ["Al", "3b", 0, 0, 0.5], ["O", "6c", 0, 0, 0.1148]], "relaxed_in": "r²SCAN", "starting_structure": "a calculated one from the Materials Cloud three-dimensional crystals database, as copied in the data set Massive Atomic Diversity"}, "ground_state": {"method": "r²SCAN", "program": "our DFT code", "energy_above_hull_meV_per_atom": 0, "magnetic_order": "none"}, "notes_on_the_results": {"notes": ["VASP then ran HSE06 on three of the defect's structures and on the perfect cell, with the atoms held. Those are the states that were stable in r²SCAN or might become so, and the hybrid hasn't tested any other charge. The valence-band top is the perfect cell's highest level, moved by r²SCAN's step from its k-point to the true top, and the gap of 2.8 eV is HSE06's by our DFT code.", "A carrier is widely spread in the hybrid. In so small a cell its exchange with itself and the size correction then make its level too deep, so that isn't settled.", "As the Fermi level rises through the gap, the defect's charge goes from +1 to 0. (+1/0) isn't settled, and came out 2.55 eV above the valence-band top and 0.25 eV below the conduction-band bottom. No negative state was found to be stable in the gap (though the crossing (0/−1) lies only 0.16 eV inside the conduction band).", "Counting from the valence-band top, the study from r²SCAN's energies, in the same gap, has (+1/0) not settled.", "At a charge of +1, it has 3 Al at 2.03 to 2.06 Å and 1 Ag at 2.22 Å, where O had 3 Al at 1.92 Å and 1 Ag at 2.11 Å. At a charge of 0, with one unpaired electron, it has 3 Al at 2.02 Å and 1 Ag at 2.28 Å, where O had 3 Al at 1.92 Å and 1 Ag at 2.11 Å.", "At a charge of 0 a carrier has a wide orbital, which in so small a cell gains up to 0.17 eV too much by exchange with itself, so it may be bound that much less. At a charge of 0 the structure wasn't relaxed in the hybrid, and may spread the electron too far in so polar a crystal, so its level may be deeper.", "HSE06 often makes so wide a gap too narrow, by a few tenths of an eV or, in the widest, by over 2 eV, so levels may lie further from one edge or both than is given, and one just inside the true gap may be missed."]}, "run_times": {"this_property": ["Our DFT code, r²SCAN single point (4 atoms, 256 k-points): 3 s on 4 vCPUs (AMD EPYC).", "Our DFT code, HSE06 single point with band energies (4 atoms, 256 k-points, bands at 2 k-points): 15 s on 16 vCPUs (AMD EPYC).", "Our DFT code, r²SCAN single point with band energies (4 atoms, 400 k-points, bands at 4 k-points): 5 s on 4 vCPUs (AMD EPYC).", "Our DFT code, r²SCAN DFPT Γ-point phonons, permittivity and Born charges with their ground state (4 atoms, 256 k-points, 256-point k-mesh for the density and further k-points of its own for the field's response): 12 s on 4 vCPUs (AMD EPYC).", "pydefect, finite-size charge corrections, 13 runs: 2 to 3 s each on 4 vCPUs, summing to 31 s.", "Its runs, timed or not, include those on the perfect crystal, and the semilocal search for the defect's structures."]}}